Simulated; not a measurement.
{"formula": "CaNiAl9", "space_group": "P6_3/mmc", "property": "plasma frequency and Fermi velocity", "method": {"name": "r²SCAN", "program": "The DFT code and BoltzTraP2 26.3.1", "known_error": "In our tests on 28 metals, its plasma frequencies missed the measured ones by 13% in the median and were mostly too high, most of all in the magnets Fe and FeSn, at 1.7 and 2.6 times the measured."}, "notes": ["BoltzTraP2 interpolated the bands from 732 irreducible k-points. The sums over the Fermi surface are at 300 K, without spin–orbit coupling. The plasma frequency is Drude's, unscreened. All electrons are taken to have one mean free path λ, which isn't calculated. Correlations that make electrons heavier are left out."], "caution": "Some of these results are doubtful; see the notes after them.", "structure": {"cell": {"a": 7.516, "c": 7.907}, "sites": [["Ca", "2b", 0, 0, 0.25], ["Ni", "2c", "1/3", "2/3", 0.25], ["Al", "6h", 0.5229, 0.0458, 0.25], ["Al", "12k", 0.2088, 0.4176, 0.0163]], "relaxed_in": "r²SCAN", "starting_structure": "a calculated one from the Materials Project"}, "values": {"plasma_frequency_eV": 4.63, "rms_fermi_velocity_1e5_m_per_s": 7.18, "resistivity_times_mean_free_path_1e-16_ohm_m2": 17.3, "lowest_plasma_frequency_eV": 4.51, "highest_plasma_frequency_eV": 4.86, "resistivity_times_mean_free_path_along_best_axis_1e-16_ohm_m2": 16.4, "resistivity_times_mean_free_path_along_worst_axis_1e-16_ohm_m2": 17.9}, "ground_state": {"method": "r²SCAN", "program": "dft", "energy_above_hull_meV_per_atom": 2, "magnetic_order": "none"}, "notes_on_the_results": {"notes": ["The plasma frequency is 4.51 eV in the ab plane and 4.86 along c, with a root mean square of 4.63.", "The resistivity times λ is 17.9 × 10⁻¹⁶ Ω m² in the ab plane and 16.4 along c, with a harmonic mean of 17.3.", "A check of the slopes at some points suggests that the interpolation makes the plasma frequency about 6% too low."]}, "run_times": {"this_property": ["r²SCAN single point with band energies, 9 runs (22 atoms, 135 k-points): from 5 s (bands at 28 k-points) to 39 s (bands at 324 k-points) on 16 vCPUs, summing to 3.8 min.", "BoltzTraP2, band interpolation and Boltzmann transport, 5 runs (22 atoms, 12 bands): from 7 s (28 irreducible k-points) to 12 s (732 irreducible k-points) on 4 vCPUs (Intel Xeon), summing to 41 s.", "Together these used 64 vCPU-minutes."]}}